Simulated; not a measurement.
{"formula": "Ni8Pd", "space_group": "I4/mmm", "property": "magnetic moments under pressure", "method": {"name": "r²SCAN, from cells of slightly less and more volume with the shape and atoms relaxed, at 0 K", "program": "dft", "known_error": "In our tests of r²SCAN on three strongly magnetic metals, the net moment's fall with pressure was within 12% of the measured one in two of them, but three times too small in YFe₂, and in 29 crystals whose d ln m/d ln V was 1 or more, another meta-GGA found no magnetic order in half, and typically differed by a factor of two in the rest."}, "notes": ["The remaining notes are on the crystal's structure and ground state.", "r²SCAN can give a metal moments that are too large, or that the real one lacks, and can choose the wrong order."], "values": {"log_moment_slope_with_log_volume": 0.5, "hydrostatic_bulk_modulus_GPa": 216}, "structure": {"cell": {"a": 7.509, "c": 3.529}, "sites": [["Ni", "8h", 0.3278, 0.3278, 0], ["Ni", "8i", 0.3384, 0, 0], ["Pd", "2a", 0, 0, 0]], "relaxed_in": "r²SCAN", "starting_structure": "a calculated one from the Alexandria database"}, "ground_state": {"method": "r²SCAN", "program": "dft", "energy_above_hull_meV_per_atom": 23, "magnetic_order": "ferromagnetic"}, "notes_on_the_results": {"notes": ["With 2% less and more volume (steps of 0.02 in ln V), and the shape and atoms relaxed, in the same magnetic order, the pressure changes by +4.52 and −4.10 GPa, which is a bulk modulus of 216 GPa. Each 1% of volume changes a by 0.34% and c by 0.32%.", "The integral of the spin density's size, which is 0.87 μB per atom, changes by −1.04% when squeezed and by +0.97% when stretched, so d ln m/d ln V is 0.50. The net moment changes by −0.043 and +0.037 μB per formula unit."]}, "run_times": {"this_property": ["r²SCAN relaxation in a fixed cell, 5 runs (9 atoms, 1,029 k-points, spin-polarised): from 17 s (1 step) to 34 s (3 steps) on 16 vCPUs (AMD EPYC), summing to 2.3 min."]}}